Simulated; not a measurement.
{"formula": "CeEuCuTeSe2", "space_group": "Cmcm", "property": "relaxed structure and formation energy", "method": {"name": "r²SCAN+rVV10", "program": "dft", "known_error": "On compounds with a large volume per atom in our tests, it missed measured formation enthalpies by 0.06 eV per atom and volumes by 1.7% on average."}, "notes": ["A learned potential took the relaxation's first steps, and DFT finished it. No distortion of lower symmetry was looked for, except any that an order of spins or orbitals brings, so the crystal may be unstable against one.", "The hull is built from a list of measured and predicted phases of these elements, in the same method. Most of those were relaxed by a learned potential and then loosely by DFT, which in a few left the potential's cell as it was.", "In our tests the cohesive energies of 22 transition metals missed by 0.4 eV per atom on average, and a compound carries its elements' errors in proportion.", "Our list of phases has no other structure of this formula, so none was compared.", "r²SCAN leaves the 4f electron of trivalent Ce at the Fermi level, which can make an insulator a metal. A partly filled 4f shell has several states in r²SCAN, and a calculation can end in one that is up to 0.1 eV per atom above the lowest. r²SCAN can make the volume of a compound of divalent Eu 5% too small.", "r²SCAN+rVV10 can choose the wrong magnetic order, or give one to a crystal that really has none.", "The moment on Ce is the spin alone, without the orbital moment, which opposes the spin and is usually larger."], "values": {"formation_energy_eV_per_atom": -1.627, "energy_above_hull_meV_per_atom": 54, "cohesive_energy_eV_per_atom": 4.76, "band_gap_eV": 0.15, "gap_is_direct": false, "least_direct_gap_eV": 0.16, "density_g_per_cm3": 6.44, "volume_Å3_per_atom": 27.57, "magnetic_order": "ferromagnetic", "kind_of_order_is_decided_in_this_method": true, "net_moment_μB_per_formula_unit": 8.0, "dimensions_of_bonding": 3, "is_polar": false, "nearest_neighbours_Å": {"Cu–Se": 2.45, "Cu–Te": 2.64, "Ce–Se": 2.97, "Eu–Se": 3.09}, "neighbours": {"Ce": "4 Se at 2.97 Å and 2 Te at 3.16 Å [CeSe₄Te₂ octahedron]", "Eu": "4 Se at 3.09 Å, 2 Te at 3.27 Å and 2 Cu at 3.42 Å [EuSe₄Te₂ trigonal prism]", "Cu": "2 Se at 2.45 Å, 2 Te at 2.64 Å and 2 Eu at 3.42 Å [CuSe₂Te₂ tetrahedron, angles 104 to 112°]", "Te": "2 Cu at 2.64 Å (105° apart), 2 Ce at 3.16 Å and 2 Eu at 3.27 Å", "Se": "1 Cu at 2.45 Å, 2 Ce at 2.97 Å and 2 Eu at 3.09 Å"}, "shortest_distances_of_other_pairs_Å": {"Ce–Cu": 3.59}, "lowest_mixture_of_other_formulas": [{"formula": "Ce3Eu3Se8", "space_group": "C2", "share_of_atoms": 0.583, "formation_energy_eV_per_atom": -2.26, "structure_is_by_analogy": true}, {"formula": "CeEuTe4", "space_group": "P4mm", "share_of_atoms": 0.25, "formation_energy_eV_per_atom": -1.449, "structure_is_by_analogy": true}, {"formula": "Cu", "share_of_atoms": 0.167}], "energy_above_that_mixture_meV_per_atom": 54}, "structure": {"cell": {"a": 4.187, "b": 13.638, "c": 11.587}, "sites": [["Ce", "4a", 0, 0, 0], ["Eu", "4c", 0, 0.2243, 0.25], ["Cu", "4c", 0, 0.5256, 0.25], ["Te", "4c", 0, 0.9082, 0.25], ["Se", "8f", 0, 0.3632, 0.5834]], "relaxed_in": "r²SCAN+rVV10", "before_relaxation": {"source": "a calculated one from the Open Quantum Materials Database", "space_group": "Cmcm", "cell": {"a": 4.195, "b": 13.852, "c": 11.673}, "sites": [["Ce", "4a", 0, 0, 0], ["Eu", "4c", 0, 0.2218, 0.25], ["Cu", "4c", 0, 0.5255, 0.25], ["Te", "4c", 0, 0.905, 0.25], ["Se", "8f", 0, 0.3624, 0.5845]]}}, "notes_on_the_results": {"notes": ["Through its 2 Te and 4 Se, Ce shares edges with 2 Ce, 2 Eu and 4 Cu, and corners with 2 Ce (Ce–Te–Ce 133°) and 8 Eu. Through its 2 Te and 4 Se, Eu shares faces with 2 Eu, edges with 2 Ce and 3 Cu, and corners with 8 Ce and 2 Cu. Through its 2 Te and 2 Se, Cu shares edges with 4 Ce and 3 Eu, and corners with 2 Eu and 2 Cu (Cu–Te–Cu 105°).", "The formation energy is relative to fcc Ce, distorted bcc Eu (antiferromagnetic in r²SCAN+rVV10), fcc Cu, trigonal Te and trigonal Se.", "The band gap is indirect, from the zone-boundary point k = (0, 1, 0) to a point near k = (0, 0.76, 0). At their nearest, the two edges' k-points lie 0.11 Å⁻¹ apart. Both edges of the gap belong to the majority spin. The least direct gap within one spin lies at a point near k = (0, 0.78, 0). r²SCAN puts europium's filled 4f states too high, so the real gap may be much wider than r²SCAN's. The calculation leaves out spin–orbit coupling, which may narrow or close its gap. In our tests on 257 tellurides, it took 0.2 eV off the gap in the median, and up to 0.6. Here k is in the reciprocal axes of the conventional cell.", "Its bands and formation energy have no values with spin–orbit coupling, since the run with it ended with other moments than the run without, which may or may not be the coupling's doing. In r²SCAN+rVV10 their gaps are none with it and 0.15 eV without it, on their own k-mesh."]}, "run_times": {"relaxation_and_ground_state": ["The learned potential PET-OMat, first guess at the structure, which DFT may not use (12 atoms): 8 s on 4 vCPUs (Intel Xeon).", "r²SCAN+rVV10 single point, 4 runs (12 atoms, spin-polarised): from 3.5 min to 8.7 min (both of those: 48 k-points, light settings) on 4 vCPUs (Intel Xeon), summing to 22 min.", "r²SCAN+rVV10 single point, 17 runs (spin-polarised): from 1.7 min (12 atoms, 48 k-points, light settings) to 33 min (12 atoms, 288 k-points) on 16 vCPUs, summing to 2.3 h.", "r²SCAN+rVV10 relaxation, 7 runs (spin-polarised): from 2.9 min (12 atoms, 80 k-points, 2 steps) to 17 min (24 atoms, 32 k-points, 2 steps) on 16 vCPUs (Intel Xeon), summing to 63 min.", "r²SCAN+rVV10 single point, with its SCF unconverged (24 atoms, 24 k-points, spin-polarised, light settings): 2.6 min on 16 vCPUs (Intel Xeon).", "r²SCAN+rVV10 single point with band energies, 5 runs (12 atoms, spin-polarised): from 2.6 min (144 k-points, bands at 7 k-points) to 7.8 min (48 k-points, bands at 13 k-points) on 16 vCPUs (Intel Xeon), summing to 19 min.", "r²SCAN+rVV10+SOC single point with band energies (12 atoms, 48 k-points, bands at 13 k-points): 23 min on 16 vCPUs (Intel Xeon).", "Together these used 68 vCPU-hours."]}}